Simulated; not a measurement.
{"formula": "SrIrIn6", "space_group": "Pmma", "property": "surface energy and work function", "of": {"face": "(0 1 1)", "termination": "In, with In at 0.24 Å and SrIn2 at 0.70 Å beneath it as cut"}, "method": {"name": "r²SCAN on a slab", "program": "dft", "known_error": "In our r²SCAN tests, work functions were 0.2 eV too low on average and up to 0.7 (37 faces of 16 crystals), and five elements' mean surface energies within 21% of measurement; compounds' are untested."}, "notes": ["The surface stress is rough: in our test on one face of a metal, it went from 0.8 to 1.9 N/m with the mesh and the thickness.", "The slab is bare and stoichiometric. A learned potential (PET-OMat) chose its cut and starting positions, from which r²SCAN relaxed it. A reconstruction may have been missed, and no other thickness was tried.", "The values leave out spin–orbit coupling."], "structure": {"cell": {"a": 8.554, "b": 4.376, "c": 10.613}, "sites": [["Sr", "2e", 0.25, 0, 0.2937], ["Ir", "2e", 0.25, 0, 0.8579], ["In", "2a", 0, 0, 0], ["In", "2d", 0, 0.5, 0.5], ["In", "2e", 0.25, 0, 0.6021], ["In", "2f", 0.25, 0.5, 0.0428], ["In", "4j", 0.0612, 0.5, 0.7802]], "relaxed_in": "r²SCAN", "starting_structure": "a calculated one from the Open Quantum Materials Database", "slab": {"atoms": 48, "thickness_A": 12.1, "surface_cell": {"a": 8.55, "b": 11.48, "gamma": 90.0}}}, "values": {"surface_energy_J_per_m2": 0.77, "work_function_eV": 3.66, "tensile_surface_stress_averaged_over_directions_N_per_m": 1.1, "outer_atoms_move_out_from_slab_middle_A": {"In": 0.0}}, "ground_state": {"method": "r²SCAN", "program": "dft", "energy_above_hull_meV_per_atom": 0, "magnetic_order": "none"}, "notes_on_the_results": {"notes": ["The cut breaks 20.4 In–In (3.09 to 3.31 Å), 12.2 Sr–In (3.27 to 3.76 Å) and 6.1 Ir–In (2.84 to 2.94 Å) bonds per nm², for the two new faces together.", "Another cut of this face gives 0.7 J/m²."]}, "run_times": {"this_property": ["The learned potential PET-OMat, first guess at the structure, which DFT may not use (16 atoms): 16 s on 4 vCPUs (AMD EPYC).", "The learned potential PET-OMat, screening and relaxations of candidate slabs, 3 runs (at most 112 atoms): from 48 s (1 face) to 6.3 min (13 faces) on 16 vCPUs (AMD EPYC), summing to 7.9 min.", "r²SCAN relaxation in a fixed cell, 8 runs (cell with vacuum): from 29 s (16 atoms, 45 k-points, 5 steps) to 3.8 min (64 atoms, 20 k-points, 7 steps) on 16 vCPUs (AMD EPYC), summing to 13 min.", "r²SCAN single point, 12 runs: from 17 s (16 atoms, 637 k-points) to 3.1 min (64 atoms, 42 k-points, cell with vacuum) on 16 vCPUs (AMD EPYC), summing to 12 min.", "Together these used 8.8 vCPU-hours.", "These runs were for 8 cuts of its faces together."]}}